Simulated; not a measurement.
{"series": "In in the voids of amorphous Ta–Si–N with about 2.5 to 3 Ta to each Si", "what_changes": "the share of N", "about": "These values are gathered from the members' own records, and the series may have further members that aren't given here. A pair of members is compared in the methods that have both. The methods disagree on it if two put it in opposite orders, each by more than any stated margin, and it's otherwise too close to tell if one is within that margin. Signs are counted likewise. A percentage is null where the mean size is within the margin. Agreement between methods doesn't show that they're right.", "quantities": [{"quantity": "the mean solution energy of an extra atom that was put into a void, against its element, in eV", "methods_and_checks": ["Plane-wave PAW DFT, on paths that a learned potential proposed, in cells of 100 to 120 atoms that learned potentials quenched. The other methods are single points on them, and PBEsol's and RPBE's are scaled to their own volumes. This missed its check. It rests on three loose measurements of Cu's activation energy, with a mark of 25% on average. The last probably includes the energy of solution, and our mean top over the element is 58% under it. We found no value that we could use for amorphous Ta–N, Ta–Si–N, Ti–Si–N, W–N or a carbide. In 32 scored cases in metallic glasses the same barrier was on average 53% off, and too low in all. So these single hops' barriers and rates shouldn't be taken for those of long-range diffusion. No solution energy was checked. Sites differ, so in nitrides and carbides a case's mean solution energy has a standard error of about 0.24 eV (34% of its typical size), and its mean barrier one of 0.23 eV (18%). In other hosts those are 0.16 eV (26%) and 0.18 eV (16%)."], "members": [{"member": "amorphous Ta₇₅Si₂₅", "note": "In 4 of 6 places it took a host atom's site. Its record has doubts on 1 of 6 places.", "PBEsol": 2.46, "RPBE": 2.67}, {"member": "amorphous Ta₅₀Si₂₀N₃₀", "note": "In 3 of 6 places it took a host atom's site. Its record has doubts on 1 of 6 places.", "r²SCAN": 1.53, "PBEsol": 1.49, "RPBE": 1.68}, {"member": "amorphous Ta₃₆Si₁₄N₅₀", "note": "Its record has doubts on 6 of 6 places.", "r²SCAN": 1.72, "PBEsol": 1.3, "RPBE": 1.96}]}, {"quantity": "the mean barrier of the lowest single hop that was found from where it came to rest, in eV", "methods_and_checks": ["Plane-wave PAW DFT, on paths that a learned potential proposed, in cells of 100 to 120 atoms that learned potentials quenched. The other methods are single points on them, and PBEsol's and RPBE's are scaled to their own volumes. This missed its check. It rests on three loose measurements of Cu's activation energy, with a mark of 25% on average. The last probably includes the energy of solution, and our mean top over the element is 58% under it. We found no value that we could use for amorphous Ta–N, Ta–Si–N, Ti–Si–N, W–N or a carbide. In 32 scored cases in metallic glasses the same barrier was on average 53% off, and too low in all. So these single hops' barriers and rates shouldn't be taken for those of long-range diffusion. No solution energy was checked. Sites differ, so in nitrides and carbides a case's mean solution energy has a standard error of about 0.24 eV (34% of its typical size), and its mean barrier one of 0.23 eV (18%). In other hosts those are 0.16 eV (26%) and 0.18 eV (16%)."], "members": [{"member": "amorphous Ta₇₅Si₂₅", "note": "In 4 of 6 places it took a host atom's site. Its record has doubts on 1 of 6 places.", "r²SCAN": 1.2, "PBEsol": 1.18, "RPBE": 1.12}, {"member": "amorphous Ta₅₀Si₂₀N₃₀", "note": "In 3 of 6 places it took a host atom's site. Its record has doubts on 1 of 6 places.", "r²SCAN": 1.92, "PBEsol": 1.96, "RPBE": 1.78}, {"member": "amorphous Ta₃₆Si₁₄N₅₀", "note": "Its record has doubts on 6 of 6 places.", "r²SCAN": 1.92, "PBEsol": 1.9, "RPBE": 1.63}], "agreement": {"margin": 0.05, "all methods": {"on_each_member's_sign": {"agree": 3, "disagree": 0}, "on_each_pair's_order": {"agree": 2, "disagree": 0, "too_close_to_tell": 1}}, "PBEsol against r²SCAN": {"on_each_member's_sign": {"agree": 3, "disagree": 0}, "on_each_pair's_order": {"agree": 2, "disagree": 0, "too_close_to_tell": 1}, "mean_difference": 0.0, "mean_absolute_difference_as_percent_of_the_mean_size": 1.6, "mean_absolute_difference_in_changes_between_members_as_percent_of_their_mean_size": 8.3}, "RPBE against r²SCAN": {"on_each_member's_sign": {"agree": 3, "disagree": 0}, "on_each_pair's_order": {"agree": 2, "disagree": 0, "too_close_to_tell": 1}, "mean_difference": -0.17, "mean_absolute_difference_as_percent_of_the_mean_size": 10.1, "mean_absolute_difference_in_changes_between_members_as_percent_of_their_mean_size": 29.2}}}, {"quantity": "the mean energy at that hop's top, against the guest's element, in eV", "methods_and_checks": ["Plane-wave PAW DFT, on paths that a learned potential proposed, in cells of 100 to 120 atoms that learned potentials quenched. The other methods are single points on them, and PBEsol's and RPBE's are scaled to their own volumes. This missed its check. It rests on three loose measurements of Cu's activation energy, with a mark of 25% on average. The last probably includes the energy of solution, and our mean top over the element is 58% under it. We found no value that we could use for amorphous Ta–N, Ta–Si–N, Ti–Si–N, W–N or a carbide. In 32 scored cases in metallic glasses the same barrier was on average 53% off, and too low in all. So these single hops' barriers and rates shouldn't be taken for those of long-range diffusion. No solution energy was checked. Sites differ, so in nitrides and carbides a case's mean solution energy has a standard error of about 0.24 eV (34% of its typical size), and its mean barrier one of 0.23 eV (18%). In other hosts those are 0.16 eV (26%) and 0.18 eV (16%)."], "members": [{"member": "amorphous Ta₇₅Si₂₅", "note": "In 4 of 6 places it took a host atom's site. Its record has doubts on 1 of 6 places.", "r²SCAN": 3.79, "PBEsol": 3.63, "RPBE": 3.79}, {"member": "amorphous Ta₅₀Si₂₀N₃₀", "note": "In 3 of 6 places it took a host atom's site. Its record has doubts on 1 of 6 places.", "r²SCAN": 3.45, "PBEsol": 3.46, "RPBE": 3.47}, {"member": "amorphous Ta₃₆Si₁₄N₅₀", "note": "Its record has doubts on 6 of 6 places.", "r²SCAN": 3.65, "PBEsol": 3.2, "RPBE": 3.59}], "agreement": {"margin": 0.05, "all methods": {"on_each_member's_sign": {"agree": 3, "disagree": 0}, "on_each_pair's_order": {"agree": 2, "disagree": 1}}, "PBEsol against r²SCAN": {"on_each_member's_sign": {"agree": 3, "disagree": 0}, "on_each_pair's_order": {"agree": 2, "disagree": 1}, "mean_difference": -0.2, "mean_absolute_difference_as_percent_of_the_mean_size": 5.7, "mean_absolute_difference_in_changes_between_members_as_percent_of_their_mean_size": 135.3}, "RPBE against r²SCAN": {"on_each_member's_sign": {"agree": 3, "disagree": 0}, "on_each_pair's_order": {"agree": 3, "disagree": 0}, "mean_difference": -0.0133, "mean_absolute_difference_as_percent_of_the_mean_size": 0.7, "mean_absolute_difference_in_changes_between_members_as_percent_of_their_mean_size": 23.5}}}]}